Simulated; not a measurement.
{"formula": "AlGe", "space_group": "Cm", "property": "plasma frequency and Fermi velocity", "method": {"name": "r²SCAN", "program": "The DFT code and BoltzTraP2 26.3.1", "known_error": "In our tests on 28 metals, its plasma frequencies missed the measured ones by 13% in the median and were mostly too high, most of all in the magnets Fe and FeSn, at 1.7 and 2.6 times the measured."}, "notes": ["BoltzTraP2 interpolated the bands from 1251 irreducible k-points. The sums over the Fermi surface are at 300 K, without spin–orbit coupling. The plasma frequency is Drude's, unscreened. All electrons are taken to have one mean free path λ, which isn't calculated. Correlations that make electrons heavier are left out."], "values": {"plasma_frequency_eV": 6.14, "rms_fermi_velocity_1e5_m_per_s": 11.5, "resistivity_times_mean_free_path_1e-16_ohm_m2": 17.4, "lowest_plasma_frequency_eV": 2.2, "highest_plasma_frequency_eV": 9.88, "resistivity_times_mean_free_path_along_best_axis_1e-16_ohm_m2": 7.68, "resistivity_times_mean_free_path_along_worst_axis_1e-16_ohm_m2": 71.9}, "structure": {"cell": {"a": 7.986, "b": 2.946, "c": 10.445, "beta": 100.4}, "sites": [["Al", "2a", 0, 0, 0], ["Al", "2a", 0.1269, 0, 0.6669], ["Al", "2a", 0.2875, 0, 0.3331], ["Ge", "2a", 0.4274, 0, 0.7854], ["Ge", "2a", 0.5875, 0, 0.452], ["Ge", "2a", 0.7556, 0, 0.1187]], "relaxed_in": "r²SCAN", "starting_structure": "a calculated one from the Alexandria database"}, "ground_state": {"method": "r²SCAN", "program": "dft", "energy_above_hull_meV_per_atom": 106, "magnetic_order": "none"}, "notes_on_the_results": {"notes": ["The plasma frequency is 9.88 eV along b, 3.25 at 2° from c and 2.20 at 2° from the normal to the bc plane, with a root mean square of 6.14. On their own k-mesh, these sums have 0.22 states per eV and atom at the Fermi level.", "The resistivity times λ is 7.68 × 10⁻¹⁶ Ω m² along b, 35.4 along c and 71.9 normal to the bc plane, with a harmonic mean of 17.4."]}, "run_times": {"this_property": ["r²SCAN single point with band energies, 5 runs (6 atoms, 405 k-points): from 13 s (bands at 320 k-points) to 24 s (bands at 1,251 k-points) on 16 vCPUs (Intel Xeon), summing to 85 s.", "BoltzTraP2, band interpolation and Boltzmann transport, 3 runs (6 atoms, 5 bands): from 8 s (213 irreducible k-points) to 12 s (1,251 irreducible k-points) on 4 vCPUs (AMD EPYC), summing to 30 s.", "Together these used 25 vCPU-minutes."]}}